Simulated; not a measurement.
{"formula": "CrRhO4", "space_group": "Cmmm", "property": "magnetic ground state among collinear orders", "method": {"name": "r²SCAN+U (U = 1 eV on Cr)", "program": "dft", "known_error": "On oxides and halides with a U in our tests, it told rightly whether a magnet has a net moment or is an antiferromagnet in 158 of 184, missed measured ordered moments by 0.3 μB on average, and gave an order to 10 of 11 that really have none. Its competing phases and elements may have used any of our builds. Put on one zero, their energies agreed within 0.13 meV per atom in nine of ten, but about one magnetic run in fifty ended in another state."}, "notes": ["The moments are spins alone, and a site's is that within a sphere whose radius is about 0.4 of its atom's shortest bond. That holds only a third to three quarters of a 4d or 5d ion's spin.", "A label such as O1 counts that element's sites, in the structure's order.", "The polarisation is averaged over about 0.1 eV.", "Moments that are too large can reverse the polarisation's sign, as they do in iron."], "caution": "Some of these results are doubtful; see the notes after them.", "structure": {"cell": {"a": 6.296, "b": 6.311, "c": 3.011}, "sites": [["Cr", "2a", 0, 0, 0], ["Rh", "2c", 0.5, 0, 0.5], ["O", "4h", 0.1911, 0, 0.5], ["O", "4i", 0, 0.3003, 0]], "relaxed_in": "r²SCAN+U (U = 1 eV on Cr)", "starting_structure": "a calculated one, made by putting other elements into a structure from the Materials Project or the Crystallography Open Database and relaxing it with the learned potential PET-OMat"}, "values": {"magnetic_order": "ferrimagnetic", "kind_of_order_is_decided_in_this_method": true, "net_moment_μB_per_formula_unit": 1.1, "magnetisation_T": 0.21, "site_moments_μB": {"Cr": 1.94, "Rh": -0.46, "O1": -0.17, "O2": -0.17}, "spin_polarisation_at_fermi_level_percent": 34, "list_of_orders": [{"order": "parallel spins on Cr with Rh opposed", "energy_meV_per_magnetic_atom": 0}, {"order": "spins opposed in none of the Cr–Cr pairs at 3.01 Å and all at 4.46 Å (no moment on Rh)", "energy_meV_per_magnetic_atom": 53}, {"order": "spins opposed in half of the Cr–Cr pairs at 3.01 Å and none at 4.46 Å", "energy_meV_per_magnetic_atom": 87}, {"order": "spins opposed in none of the Cr–Cr pairs at 3.01 Å and half at 4.46 Å (0.2 μB on Rh)", "energy_meV_per_magnetic_atom": 107}, {"order": "spins opposed in all of the Cr–Cr pairs at 3.01 Å and none at 4.46 Å (0.3 μB on Rh)", "energy_meV_per_magnetic_atom": 188}]}, "ground_state": {"method": "r²SCAN+U", "program": "dft", "energy_above_hull_meV_per_atom": 4}, "notes_on_the_results": {"notes": ["By their coarse meshes of k-points, the list's energies can be several meV off.", "This is the lowest state found from 16 collinear starts. The list's distances and energies, per Cr, are from rougher runs with fewer k-points, on the structure relaxed from parallel spins. With the two compared states relaxed and with the full k-points, the best other state whose large spins aren't parallel lies 50 meV per Cr higher. The list leaves out further states, from +123 up.", "The electrons with a U may settle in several states, and this is the lowest that a search found in this cell.", "It isn't a half-metal: the minority spin has a gap of 1.18 eV, but the Fermi level lies 0.22 eV below it.", "The crystal comes out as a metal with its U, which suits insulators: a U favours moments, and an order of charges or orbitals that would open a gap can be missed.", "The ground state leaves out spin–orbit coupling, which is strong on Rh, and can change or remove the moments, and with them the order and any gap."]}}